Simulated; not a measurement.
{"formula": "SrYb(CN2)Br2", "space_group": "Cm", "property": "spin–orbit splittings at the band edges", "method": {"name": "r²SCAN with spin–orbit coupling", "program": "dft", "known_error": "In our tests on 11 semiconductors with no atom heavier than tellurium, r²SCAN's split-off energies were typically 5% under the measured ones (in Carrier and Wei, arXiv:cond-mat/0403409), while its gaps are usually too narrow, and its spin splittings have had only one test against measurement (Sakano et al., arXiv:1205.3005)."}, "notes": ["The bands, and so the gap, were made self-consistent with spin–orbit coupling, with no atom moved.", "Coordinates of k are in the reciprocal axes of the conventional cell.", "The remaining notes are on the crystal's structure and ground state.", "r²SCAN binds trivalent Yb too weakly, by about 0.6 eV for each Yb atom beyond its usual error, and divalent YbCl₂ by 0.4, in our tests against measurement.", "r²SCAN puts ytterbium's filled 4f states too high, so the real gap may be much wider than r²SCAN's.", "With spin–orbit coupling a gap in r²SCAN is usually too narrow, so it needn't be nearer the real one than the gap without."], "structure": {"cell": {"a": 9.752, "b": 4.179, "c": 7.426, "beta": 97.51}, "sites": [["Sr", "2a", 0, 0, 0], ["Yb", "2a", 0.3663, 0, 0.5738], ["C", "2a", 0.6806, 0, 0.7728], ["N", "2a", 0.5643, 0, 0.8198], ["N", "2a", 0.7969, 0, 0.7245], ["Br", "2a", 0.0548, 0, 0.4437], ["Br", "2a", 0.3102, 0, 0.1469]], "relaxed_in": "r²SCAN", "starting_structure": "a calculated one from the Open Quantum Materials Database"}, "values": {"r²SCAN_gap_without_the_coupling_eV": 0.87, "r²SCAN_gap_with_the_coupling_eV": 0.41, "valence_top_at": "near k = (0.97, 0.14, −0.03)", "conduction_bottom_at": "Γ", "valence_spin_splitting_meV": 15, "conduction_spin_splitting_meV": 0, "conduction_spin_splitting_coefficient_α_eV_Å": "under 0.05"}, "ground_state": {"method": "r²SCAN", "program": "dft", "energy_above_hull_meV_per_atom": 34, "magnetic_order": "none"}, "notes_on_the_results": {"notes": ["Without the coupling, neither edge is a threefold level that lies clear of the other bands, so no split-off energy is given.", "Spins at the valence edge: the band's two branches lie 15 meV apart, with their spins along [3 0 −1]. The edge is a valley away from the k-points at which time reversal makes them meet, so it has no linear coefficient.", "Spins at the conduction edge: the band's two branches lie within 1 meV of each other. Near Γ they have no splitting that is linear in k, or one with a coefficient under 0.05 eV Å. The fit gives about 0.039, which is too small to be resolved here."]}, "run_times": {"this_property": ["r²SCAN+SOC single point with band energies (7 atoms, 98 k-points, with a search for the band edges over many further k-points): 24 s on 16 vCPUs (Intel Xeon)."]}}